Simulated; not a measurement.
{"formula": "Nb0.75Hf0.25B2", "space_group": "P6/mmm", "property": "random alloy", "of": {"alloy": "Nb1-xHfxB2", "x": 0.25}, "method": {"name": "r²SCAN on a special quasirandom cell of 60 atoms, at 0 K and without the entropy of mixing", "program": "The DFT code, and icet 4.0 for the arrangement", "known_error": "We have no test on such alloys, and in our tests on eight alloys of two metals, the mixing energy missed the measured or fitted one by 17 meV per atom on average, and by 48 in Cu–Au."}, "notes": ["Neither end member was found to have moments, and the cell was calculated without spin.", "The distances are means over each shared site's 12 nearest atoms.", "The formation energy is relative to bcc Nb, hcp Hf and α-rhombohedral B.", "Our list of phases has no other structure of this formula, so none was compared."], "values": {"mixing_energy_meV_per_atom": 0.2, "interaction_parameter_eV_per_shared_site": 0.003, "formation_energy_eV_per_atom": -0.833, "density_g_per_cm3": 8.02, "volume_Å3_per_atom": 9.38, "volume_above_vegards_law_percent": -0.1, "mean_nearest_neighbour_distances_Å": {"Nb–B": 2.46, "Hf–B": 2.46}}, "structure": {"cell": {"a": 3.11, "c": 3.362}, "sites": [[{"Nb": 0.75, "Hf": 0.25}, "1a", 0, 0, 0], ["B", "2d", "1/3", "2/3", 0.5]], "relaxed_in": "r²SCAN", "starting_structure": "one between the relaxed NbB2 and HfB2, both begun in the structure of NbB2, which is a calculated one from the Materials Project"}, "ground_state": {"method": "r²SCAN", "program": "dft", "energy_above_hull_meV_per_atom": 3}, "notes_on_the_results": {"notes": ["The mixing energy takes the end members on the cell's own k-points, and would be 0.0 meV per atom with them on their usual meshes. In our tests on small cells of metals, the k-points left errors of up to 4 meV per atom in the mixing energy.", "The structure is the supercell's average, in NbB2's symmetry, and the atoms lie up to 0.03 Å from its sites. A learned potential took the relaxation's first steps, and DFT finished it."]}, "run_times": {"this_property": ["r²SCAN single point, 10 runs (3 atoms): from 2 s (11×11×11 k-mesh, light settings) to 41 s (3,600 k-points) on 4 vCPUs (AMD EPYC), summing to 99 s.", "r²SCAN single point (60 atoms, 180 k-points): 2.8 min on 16 vCPUs (AMD EPYC).", "r²SCAN relaxation, 4 runs (3 atoms): from 4 s (1,584 k-points, 6 steps) to 21 s (8,379 k-points, 5 steps) on 4 vCPUs, summing to 46 s.", "r²SCAN relaxation (60 atoms, 80 k-points, 5 steps): 2.1 min on 16 vCPUs (AMD EPYC).", "r²SCAN single point with band energies, 2 runs (3 atoms): 6 s (2,028 k-points, bands at 540 k-points) and 11 s (1,617 k-points, bands at 500 k-points) on 4 vCPUs (AMD EPYC).", "The learned potential PET-MAD, first guess at the structure, which DFT may not use (3 atoms): 10 s on 4 vCPUs (Intel Xeon).", "The learned potential PET-MAD, relaxations of the shaken end members, with the choice of their supercell (60 atoms): 21 s on 4 vCPUs (Intel Xeon).", "icet and the learned potential PET-MAD, search for a special quasirandom structure, and its relaxation to start DFT from (60 atoms): 22 s on 4 vCPUs (Intel Xeon).", "Together these used 92 vCPU-minutes.", "Its runs, timed or not, include those on its pure end members."]}}